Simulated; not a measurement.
{"formula": "Ag4InSb", "space_group": "F-43m", "property": "orbital make-up of the electronic states", "method": {"name": "r²SCAN, with Löwdin's projections of the states", "program": "our DFT code", "known_error": "In our tests on 61 crystals, our DFT code and VASP agreed within 0.05 eV on a centre and 1 point on a share nine times in ten, but another choice of orbitals often changes a share by 10 to 60% of itself, and typically moves a centre by 0.1 eV, or by 0.3 for an early metal's d and 0.7 for a metal's p."}, "notes": ["Our DFT code projects the states on free atoms' orbitals, made orthogonal by Löwdin's method, and our own script averages over energy, so counts and shares are approximate.", "A shell's centre is the mean energy of the middle 80% of its filled states, over all its element's atoms, and its marks are the means around their 10% and 90% points. Its count includes its share of the bonds, so a formally empty shell has one too.", "Energies are from the Fermi level, and states are counted down to −12 eV, or −17 for In 5s, In 5p, Sb 5s and Sb 5p. A shell may have gaps between its marks, so its centre is a mean and needn't be a level. Weight in a distant band can pull a mark far out, and the centre too.", "Densities of states are of both spins, and are converged to about 5%, except beside narrow peaks and in dips. Those at the Fermi level are averaged over about 0.1 eV, so beside a steep edge they take in its tail.", "The rest of the states lies in shells that aren't named, such as most elements' outer s, or in no orbital, as between the atoms. Most metals' empty p shells aren't projected on, so their neighbours' counts and shares take in part of that weight.", "These states are calculated without spin–orbit coupling, which would split In 5p and Sb 5p."], "values": {"filled_shells": {"Ag 4d": {"electrons_per_atom": 9.8, "centre_eV": -4.84, "lower_mark_eV": -6.1, "upper_mark_eV": -3.6}, "In 5s": {"electrons_per_atom": 1.6, "centre_eV": -4.64, "lower_mark_eV": -7.5, "upper_mark_eV": -0.8}, "In 5p": {"electrons_per_atom": 2.0, "centre_eV": -3.62, "lower_mark_eV": null, "upper_mark_eV": -0.8}, "Sb 5s": {"electrons_per_atom": 1.8, "centre_eV": -8.95, "lower_mark_eV": -10.4, "upper_mark_eV": -3.0}, "Sb 5p": {"electrons_per_atom": 3.4, "centre_eV": -3.13, "lower_mark_eV": -6.4, "upper_mark_eV": -0.7}}, "states_at_the_fermi_level_per_eV_per_atom": 0.32, "mean_states_per_eV_per_atom_in_ranges_from_the_fermi_level": {"−1.5 to 0 eV": 0.33, "−0.3 to 0 eV": 0.26, "0 to 0.3 eV": 0.3, "0 to 1.5 eV": 0.31}, "shares_at_the_fermi_level_percent": {"Sb 5p": 29, "In 5p": 15, "Ag 4d": 8, "In 5s": 8, "Sb 5s": 4, "the rest": 37}, "states_at_the_fermi_level_per_eV_per_atom_of_its_element": {"Ag 4d": 0.038, "In 5s": 0.15, "In 5p": 0.29, "Sb 5s": 0.07, "Sb 5p": 0.55}}, "structure": {"cell": {"a": 7.891}, "sites": [["Ag", "16e", 0.6251, 0.6251, 0.6251], ["In", "4a", 0, 0, 0], ["Sb", "4c", 0.25, 0.25, 0.25]], "relaxed_in": "r²SCAN", "starting_structure": "a calculated one from the Alexandria database"}, "ground_state": {"method": "r²SCAN", "program": "our DFT code", "energy_above_hull_meV_per_atom": 171, "magnetic_order": "none"}, "notes_on_the_results": {"notes": ["Part of In 5p lies far down, among the s bands, which pull its lower mark down to −8.4 eV, so that isn't given as a value.", "Within 1.5 eV of the Fermi level the density of states, per eV and atom and averaged over about 0.1 eV, is highest (0.51) at −1.40 eV. It stays above half of that from −2.18 to −1.18 eV, which reaches beyond those 1.5 eV. Within 1.5 eV of the Fermi level it is lowest (0.20) at −1.10 eV."]}, "run_times": {"this_property": ["Our DFT code, r²SCAN single point with density of states (6 atoms, 8×8×8 k-mesh, 15×15×15 k-mesh for the density of states): 29 s on 4 vCPUs (AMD EPYC)."]}}